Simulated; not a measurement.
{"formula": "Hf4AlC2N", "space_group": "P6_3/mmc", "property": "Bader charges", "method": {"name": "r²SCAN, with Bader's analysis of the density", "program": "our DFT code", "known_error": "In our tests on over 100 crystals, our DFT code's and VASP's mean charges of an element differed by 0.01 e in the median, and by about 0.3 e at most, in perchlorates, where our DFT code's match a calculation with all the electrons."}, "notes": ["Sites are numbered by element in the order of the structure's list, and are given only where an element's atoms differ by 0.05 e or more.", "A Bader charge is not an oxidation state: in a salt it's usually smaller, and in an alloy it also counts how the atoms share the space.", "Our own script averages the atoms' charges, and gives any maximum of the density on a bond between two like atoms of a non-metal or metalloid to those atoms.", "Electrons between the atoms, as in an electride, count as an atom's unless the density has a maximum there.", "The values leave out spin–orbit coupling."], "structure": {"cell": {"a": 3.249, "c": 24.906}, "sites": [["Hf", "4e", 0, 0, 0.1572], ["Hf", "4f", "1/3", "2/3", 0.0543], ["Al", "2c", "1/3", "2/3", 0.25], ["C", "4f", "1/3", "2/3", 0.6067], ["N", "2a", 0, 0, 0]], "relaxed_in": "r²SCAN", "starting_structure": "a calculated one, made by putting other elements into a structure from the Materials Project or the Crystallography Open Database and relaxing it with the learned potential PET-OMat"}, "values": {"mean_charges_e": {"Hf": 1.82, "Al": -0.91, "C": -2.22, "N": -1.93}, "charges_of_unlike_sites_e": {"Hf1": 1.56, "Hf2": 2.07}, "mean_basin_volumes_Å3": {"Hf": 12.6, "Al": 23.6, "C": 13.6, "N": 12.7}}, "ground_state": {"method": "r²SCAN", "program": "our DFT code", "energy_above_hull_meV_per_atom": 25, "magnetic_order": "none"}, "run_times": {"this_property": ["Our DFT code, r²SCAN single point with Bader charges (16 atoms, 450 k-points): 56 s on 4 vCPUs (AMD EPYC)."]}}